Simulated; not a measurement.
{"formula": "YbSbO3", "space_group": "R-3", "property": "effective masses", "method": {"name": "r²SCAN without spin–orbit coupling or phonons, as the bare bands' conductivity masses, averaged over each edge's carriers at 300 K", "program": "The DFT code and BoltzTraP2 26.3.1"}, "notes": ["A carrier's mass is the harmonic mean over directions.", "The distance to the next band is the least at one k-point, among the states within 0.1 eV of the edge.", "Spin–orbit coupling on its heavy atoms can change the masses markedly.", "The moments are held in their order, which a real crystal may have lost at 300 K. Another order, even of nearly the same energy, can halve or double a heavy mass.", "Values are capped at 50 mₑ. A heavier mass is only rough, and the interpolation's noise can make it far too light.", "Coordinates of k are in the reciprocal axes of the conventional cell.", "The remaining notes are on the crystal's structure and ground state.", "r²SCAN binds trivalent Yb too weakly, by about 0.6 eV for each Yb atom beyond its usual error, and divalent YbCl₂ by 0.4, in our tests against measurement. It also puts Yb's filled 4f levels too high, which narrows the gap of a compound of divalent Yb or closes it.", "Beside the open 4f shell of trivalent Ce, Eu or Yb, the gap in r²SCAN usually opens at the 4f levels, and was 4 to 8 times too narrow in our tests on five oxides.", "r²SCAN can choose the wrong magnetic order, or give one to a crystal that really has none."], "caution": "Some of these results are doubtful; see the notes after them.", "structure": {"cell": {"a": 5.988, "c": 14.574}, "sites": [["Yb", "6c", 0, 0, 0.1353], ["Sb", "6c", 0, 0, 0.3449], ["O", "18f", 0.0469, 0.4459, 0.4109]], "relaxed_in": "r²SCAN", "starting_structure": "a calculated one from the Alexandria database"}, "values": {"electron_mass_mₑ": 49, "electron_masses_by_direction_mₑ": {"in the ab plane": "over 50", "along c": 26}, "electron_density_of_states_mass_mₑ": 37, "effective_density_of_conduction_states_at_300_K_per_cm3": 5.7e+21, "conduction_bottom_at": "zone-boundary point k = (0, 0.5, 1)", "distance_to_the_next_conduction_band_of_its_spin_eV": 3.05, "hole_mass_mₑ": 2.8, "hole_masses_by_direction_mₑ": {"in the ab plane": 7.8, "along c": 1.2}, "hole_density_of_states_mass_mₑ": 9.4, "effective_density_of_valence_states_at_300_K_per_cm3": 7.2e+20, "valence_top_at": "near k = (0.24, 0.11, 1.46)", "distance_to_the_next_valence_band_of_its_spin_eV": 0.05}, "ground_state": {"method": "r²SCAN", "program": "dft", "energy_above_hull_meV_per_atom": 186, "magnetic_order": "antiferromagnetic"}, "notes_on_the_results": {"notes": ["Electrons, whose edge lies at the zone-boundary point k = (0, 0.5, 1): 88 mₑ in the ab plane and 26.4 along c, with a harmonic mean of 49.5. Their density-of-states mass, with all bands and valleys, is 37.2 mₑ. At the edge's own wavevector, the next band of its spin lies 3.93 eV higher. Among the states within 0.1 eV of the edge, that vertical distance falls to about 3.05 eV.", "HSE06 leaves no gap, so the real crystal may be a semimetal without these band edges.", "The remaining notes are on the crystal's structure and ground state.", "The crystal's relaxation moved far from the starting structure.", "The crystal's relaxation began in space group R3 with 10 atoms in the primitive cell, and ended within 0.03 Å of the higher symmetry of space group R-3."], "on_the_method": {"known_error": "We have no test on magnets or on bands as narrow as its electrons', whose masses depend strongly on the functional, and whose real carriers often hop as small polarons."}}, "run_times": {"this_property": ["r²SCAN single point with band energies, 6 runs (10 atoms, 7×7×7 k-mesh, spin-polarised): from 14 s (bands at 2 k-points) to 61 s (bands at 320 k-points) on 16 vCPUs (Intel Xeon), summing to 3.9 min.", "BoltzTraP2, band interpolation and Boltzmann transport (10 atoms, 6 bands, 576 irreducible k-points): 8 s on 4 vCPUs (Intel Xeon).", "Together these used 62 vCPU-minutes."]}}